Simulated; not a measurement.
{"formula": "AlTa7N8", "space_group": "Fm-3m", "property": "vacancy", "of": {"defect": "N vacancy", "charge": 0}, "method": {"name": "r²SCAN supercell, relaxed in a fixed cell", "program": "dft", "known_error": "In 25 pure metals the vacancy's energy was 0.3 eV from the measured one on average and up to 1.1 eV off; no alloy or metallic compound was checked, and of magnetic compounds only two oxides, whose O vacancies were 0.3 and 0.9 eV too high."}, "notes": ["An element's sites are numbered in the order in which the structure lists them.", "The values leave out spin–orbit coupling."], "values": {"formation_energy_with_its_atom_put_in_its_element_eV": null, "element_as": null, "change_of_net_moment_muB": null}, "structure": {"cell": {"a": 8.722}, "sites": [["Al", "4a", 0, 0, 0], ["Ta", "4b", 0.5, 0.5, 0.5], ["Ta", "24d", 0, 0.25, 0.25], ["N", "8c", 0.25, 0.25, 0.25], ["N", "24e", 0.2285, 0, 0]], "relaxed_in": "r²SCAN", "starting_structure": "an ordered model of a disordered alloy, made by putting other elements into a structure from the Materials Project or the Crystallography Open Database and relaxing it with the learned potential PET-OMat"}, "ground_state": {"method": "r²SCAN", "program": "dft", "energy_above_hull_meV_per_atom": 373, "magnetic_order": "none"}, "notes_on_the_results": {"notes": ["Its energy isn't settled. The crystal itself has a lower form, into which the defect lets it relax. With the atom put back, the supercell of 96 atoms relaxes to 33 meV per atom under the crystal, or 3.15 eV in all. There N has moved furthest, by 0.38 Å, and to within 0.1 Å the space group is Cm. The electrons or holes that it frees crowd the bands of so small a supercell, which can make its energy far too high. In a supercell of 96 atoms that repeats every 10.7 Å, the calculation gave 0.16 eV for the vacancy on N1, against N₂ molecules. The vacancy is set against the supercell relaxed without it, which lies 3.15 eV under the undistorted crystal. A lone vacancy's energy in this crystal may be very different, so nothing here counts as a value. A learned potential (PET-OMat) finds the crystal itself ready to distort, as DFT does, so DFT started from the undistorted crystal. Other minima weren't looked for, and one may be lower."]}, "run_times": {"this_property": ["The learned potential PET-OMat, relaxations of a supercell with a vacancy (95 atoms, 2 defect positions): 68 s on 16 vCPUs (AMD EPYC).", "r²SCAN relaxation in a fixed cell, 3 runs (3×3×3 k-mesh): from 4.2 min (95 atoms, 12 steps) to 6.1 min (95 atoms, 17 steps) on 16 vCPUs (AMD EPYC), summing to 16 min.", "r²SCAN single point, 7 runs: from 46 s (16 atoms, 960 k-points) to 5.9 min (96 atoms, 160 k-points) on 16 vCPUs, summing to 24 min.", "r²SCAN single point (16 atoms, 162 k-points): 18 s on 4 vCPUs (AMD EPYC).", "Together these used 11 vCPU-hours.", "Its runs, timed or not, include those on the perfect crystal, but not any shared ones behind its element's energy."]}}